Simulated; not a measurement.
{"formula": "TiMoS3", "space_group": "P2_1/m", "property": "Bader charges", "method": {"name": "r²SCAN, with Bader's analysis of the density", "program": "our DFT code", "known_error": "In our tests on over 100 crystals, our DFT code's and VASP's mean charges of an element differed by 0.01 e in the median, and by about 0.3 e at most, in perchlorates, where our DFT code's match a calculation with all the electrons."}, "notes": ["Sites are numbered by element in the order of the structure's list, and are given only where an element's atoms differ by 0.05 e or more.", "A Bader charge is not an oxidation state: in a salt it's usually smaller, and in an alloy it also counts how the atoms share the space.", "Our own script averages the atoms' charges, and gives any maximum of the density on a bond between two like atoms of a non-metal or metalloid to those atoms.", "Electrons between the atoms, as in an electride, count as an atom's unless the density has a maximum there."], "values": {"mean_charges_e": {"Ti": 1.69, "Mo": 1.22, "S": -0.97}, "charges_of_unlike_sites_e": {"S1": -1.17, "S2": -0.67, "S3": -1.07}, "mean_basin_volumes_Å3": {"Ti": 9.2, "Mo": 12.9, "S": 20.9}}, "structure": {"cell": {"a": 6.137, "b": 3.286, "c": 8.738, "beta": 105.65}, "sites": [["Ti", "2e", 0.2387, 0.25, 0.4938], ["Mo", "2e", 0.3842, 0.25, 0.8766], ["S", "2e", 0.5205, 0.25, 0.3301], ["S", "2e", 0.7758, 0.25, 0.9915], ["S", "2e", 0.9968, 0.25, 0.6749]], "relaxed_in": "r²SCAN", "starting_structure": "a calculated one from the Materials Project"}, "ground_state": {"method": "r²SCAN", "program": "our DFT code", "energy_above_hull_meV_per_atom": 30, "magnetic_order": "none"}, "run_times": {"this_property": ["Our DFT code, r²SCAN single point with Bader charges (10 atoms, 540 k-points): 10 s on 16 vCPUs (AMD EPYC)."]}}